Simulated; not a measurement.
{"subject": "A step of wet etching: the Si–O bond of SiF₃–OSi(OH)₃, attacked in water by OH⁻ with N(CH₃)₄⁺, with 3 further water molecules", "context": "The cluster is a free molecule that stands for one site of SiO₂, with no lattice to hold it. The etchant is met in concentrated TMAH. Clusters and etchants are crossed systematically, so this needn't be a workable etch, and one step's rate isn't a film's etch rate.", "cluster_smiles": "O[Si](O)(O)[O:2][Si:1](F)(F)F", "etchant_smiles": "[OH-:3].C[N+](C)(C)C", "numbered_atoms": "1 is the centre, 2 leaves it, and 3 or an atom like it attacks. Protons on N, O, S and halogens are free to move, so the names are of the starting forms.", "total_charge": 0, "method": {"search": "A learned potential (OrbMol-v2), with a correction for the solvent that we fitted to DFT, searched at random for the complexes, intermediates and saddles, with protons passing directly or by way of the other molecules. It kept only paths on which the named etchant breaks the named bond, though a water may bind the centre too, and which leave the cluster's other bonds whole. So an attack by another of the molecules, on another bond or on a capping group may be faster. Most of that search ran on a quicker network that we taught to copy the potential, which then refined the lowest. All structures are closed shells, so no path by way of radicals, or of the solid's own electrons and holes, was searched.", "structures_and_vibrations": "B3LYP-D4 in PySCF, in a C-PCM continuum of water with SMD's radii (but at least 2 Å for metals), then converged the lowest candidates, followed each saddle downhill to both its ends by relaxations in short steps, and gave the vibrations, by differences of its forces. Its basis is def2-SVP on H to F, and def2-TZVP on heavier atoms without the main groups' f functions, with diffuse functions on N, chalcogens and halogens. Every structure, vibration and energy here is from DFT or beyond. ", "energies": "Final energies are single points by PySCF, in the def2-TZVPD basis with density fitting, in SMD's continuum of water at 25 °C, with SMD18's radii for Br and I and at least 2 Å for each metal. Elements past Kr have def2's scalar-relativistic core potentials, and there is no other relativity, no spin–orbit coupling and no counterpoise correction. The second continuum is C-PCM, with 1.2 times the van der Waals radii (1.32 Å for H, and at least 2.4 Å for metals) and no surface tensions. The values in a vacuum are on the same structures. There most ions with two or more negative charges don't bind their last electrons, which only the basis holds in. CCSD(T) is a composite estimate of its basis limit in a vacuum, with ωB97M-V's solvation energy added: Hartree–Fock in quadruple zeta, MP2's correlation extrapolated from triple and quadruple zeta (both by PySCF), and Psi4's DLPNO-CCSD(T) less its local MP2 in triple zeta, with its normal cut-offs, but for a tight one on pairs and looser ones on triples. The bases are jun-cc-pV(n+d)Z for H, B to F and Al to Cl, cc-pwCVnZ for the d block, and aug-cc-pwCVnZ less its highest diffuse shell for the heavier p block, with core potentials from Cu on. The d block's outer cores and the heavier p block's d shells are correlated, and other cores are frozen. On 14 small reactions of ours, the local approximation was 0.014 eV (0.6% of their mean size) from canonical CCSD(T) on average, and at most 0.04 eV (3%), and bound every complex a little too weakly.", "charges_and_bond_orders": "Charges, Wiberg's bond orders (both in intrinsic atomic orbitals) and frontier levels are ωB97M-V's in SMD. Atoms are numbered by their lines in that point's own structure, and angles are in degrees.", "free_energies": "A free energy adds to each method's energy the zero-point and thermal terms of a rigid rotor and harmonic oscillator, with Grimme's free-rotor entropy for soft modes, at 1 mol/L. Each state is the lowest arrangement that was found for it, with no symmetry number or entropy of conformers, so values are for one bond. Changes of conformer and of hydrogen bonds, the moves of protons away from an intermediate's centre or within the reactants' and products' complexes, and a metal's uptake of water are all taken to be fast.", "barriers_and_rates": "The barrier is the largest rise in free energy along the path, from the separate reactants, their complex, or any intermediate that is reached before that rise's top. B3LYP-D4, with estimated thermal terms, judges which minima off the path are so reached. But where such a minimum seemed deep enough to raise the barrier, and its way in lay within about 30 kJ/mol of that top, ωB97M-V at 25 °C settles it for all methods. Every method's barrier is along the path that is lowest by ωB97M-V, which needn't be its own lowest. Rates are Eyring's, with no tunnelling or recrossing. The continuum is that of pure water at 25 °C at every temperature, which is a rough stand-in for a hot or concentrated bath, and its own entropy is counted in the energy. Bringing molecules together costs a gas's entropy here, so a barrier from the separate reactants probably grows too fast with temperature, by roughly 15 kJ/mol in 100 K, and these rates give no reliable activation energy."}, "known_errors": "These calculations missed their check against measurements, in every method. On 31 measured rates of molecules in water, ωB97M-V's barriers are 13 kJ/mol (17%) off on average, which is over a hundredfold in rate. It orders 49 of 53 clearly different pairs of molecules' rates rightly, but its differences are about as far off as the measured ones are large. Against 19 etch rates of Si, Ge and their compounds, each taken as one site's barrier, it's 27 kJ/mol (30%) off, and orders only 16 of 21 clear pairs rightly, so it doesn't predict selectivities. Its 22 activation energies are 30 kJ/mol (51%) too low on average. No molecule tested an oxidation, fluoride's attack on Si, or any bond of Si or Ge but Si–O, and nothing tested HfO₂, ZrO₂, a low-k film or any III–V compound but AlN. For Si–O bonds, ωB97M-V's barriers are 13 kJ/mol (19%) too high on average for four methylsiloxanes with H₃O⁺ and OH⁻, but 30 (30%) too low against six etch rates of silica. Water's own path also runs in such a bath, so a barrier above water's doesn't mean that this etchant slows the step. In our own tests, three new searches in place of the one, with an earlier and less thorough way of following them up, moved 102 barriers by 4 kJ/mol (6%) on average, 13 of them by over 10, and by at most 26. Converging and vibrating the structures again in a triple-zeta basis on every atom moved 21 smaller cases' barriers by 1.2 kJ/mol (1.4%) on average, and by at most 4. The forces leave out the grid's response. Adding it, on a finer grid, moved 34 structures' free energies by 0.3 kJ/mol on average (0.4% of a typical barrier), and by at most 3.", "separate_reactants": {"about": "The zero of every level is the cluster alone at 1 mol/L, and the etchant together with its waters at 1 mol/L, each in the continuum. That leaves out the coming together of C₄H₁₂N⁺ and OH⁻ from a dilute bath, whose free energy is +6 kJ/mol by ωB97M-V at 1 mol/L, from three waters round each.", "cluster": {"centre": "Si6", "centre's_charge": 2.16, "centre's_neighbours": [{"atoms": "Si6–O5", "group": "O(Si), which leaves", "length_ang": 1.58, "bond_order": 0.79, "charge": -1.03, "hydrogen_bonds_accepted": 0}, {"atoms": "Si6–F7", "group": "F", "length_ang": 1.584, "bond_order": 0.66, "charge": -0.57, "hydrogen_bonds_accepted": 0, "angle_from_the_leaving_atom": 112}, {"atoms": "Si6–F8", "group": "F", "length_ang": 1.582, "bond_order": 0.67, "charge": -0.57, "hydrogen_bonds_accepted": 0, "angle_from_the_leaving_atom": 111}, {"atoms": "Si6–F9", "group": "F", "length_ang": 1.584, "bond_order": 0.66, "charge": -0.57, "hydrogen_bonds_accepted": 0, "angle_from_the_leaving_atom": 112}], "highest_filled_eV": -11.769, "lowest_empty_eV": 0.443, "imaginary_modes_counted_as_real_per_cm": ["36i"]}, "etchant_with_its_waters": {"molecules": "C₄H₁₂N⁺ + OH⁻ + 3 H₂O", "highest_filled_eV": -9.823}}, "mechanism": "associative: the centre takes a new group, and the bond breaks afterwards", "lowest_path_found": [{"point": "the reactants' complex", "molecules": "Si₂H₂O₄F₃⁻ + C₄H₁₂N⁺ + 4 H₂O", "free_energy_at_25_C_kJ_per_mol": {"ωB97M-V": -34.7, "PBE0-D3(BJ)": -37.0, "r²SCAN-D4": -38.8, "LC-ωPBE-D3(BJ)": -31.1, "ωB97M-V in C-PCM": -42.6}, "energy_without_thermal_terms_by_ωB97M-V_kJ_per_mol": -106.3, "centre": "Si6", "centre's_charge": 2.13, "centre's_neighbours": [{"atoms": "Si6–O5", "group": "O(Si), which leaves", "length_ang": 1.569, "bond_order": 0.84, "charge": -1.02, "hydrogen_bonds_accepted": 0}, {"atoms": "Si6–F7", "group": "F", "length_ang": 1.588, "bond_order": 0.66, "charge": -0.57, "hydrogen_bonds_accepted": 0, "angle_from_the_leaving_atom": 114}, {"atoms": "Si6–F8", "group": "F", "length_ang": 1.59, "bond_order": 0.65, "charge": -0.57, "hydrogen_bonds_accepted": 0, "angle_from_the_leaving_atom": 113}, {"atoms": "Si6–F9", "group": "F", "length_ang": 1.588, "bond_order": 0.66, "charge": -0.57, "hydrogen_bonds_accepted": 0, "angle_from_the_leaving_atom": 111}], "imaginary_modes_counted_as_real_per_cm": ["26i"]}, {"point": "saddle 1", "what": "Between the two ends of its descents, Si6–O18 forms and H40 moves from O18 to O4.", "unstable_mode_per_cm": "110i", "that_mode_mostly_changes": ["Si6–O18"], "free_energy_at_25_C_kJ_per_mol": {"ωB97M-V": -30.2, "PBE0-D3(BJ)": -27.1, "r²SCAN-D4": -31.0, "LC-ωPBE-D3(BJ)": -26.2, "ωB97M-V in C-PCM": -36.4}, "energy_without_thermal_terms_by_ωB97M-V_kJ_per_mol": -104.9, "centre": "Si6", "centre's_charge": 2.07, "centre's_neighbours": [{"atoms": "Si6–O5", "group": "O(Si), which leaves", "length_ang": 1.595, "bond_order": 0.79, "charge": -1.02, "hydrogen_bonds_accepted": 0}, {"atoms": "Si6–F7", "group": "F", "length_ang": 1.603, "bond_order": 0.64, "charge": -0.58, "hydrogen_bonds_accepted": 0, "angle_from_the_leaving_atom": 120}, {"atoms": "Si6–F8", "group": "F", "length_ang": 1.599, "bond_order": 0.64, "charge": -0.57, "hydrogen_bonds_accepted": 0, "angle_from_the_leaving_atom": 120}, {"atoms": "Si6–F9", "group": "F", "length_ang": 1.629, "bond_order": 0.6, "charge": -0.61, "hydrogen_bonds_accepted": 0, "angle_from_the_leaving_atom": 101}, {"atoms": "Si6–O18", "group": "OH₂", "length_ang": 2.302, "bond_order": 0.22, "charge": -0.76, "hydrogen_bonds_accepted": 0, "angle_from_the_leaving_atom": 85}], "other_imaginary_modes_counted_as_real_per_cm": ["5i"]}, {"point": "intermediate 1", "what": "an adduct", "molecules": "Si₂H₄O₅F₃⁻ + C₄H₁₂N⁺ + 3 H₂O", "free_energy_at_25_C_kJ_per_mol": {"ωB97M-V": -96.5, "PBE0-D3(BJ)": -89.2, "r²SCAN-D4": -92.2, "LC-ωPBE-D3(BJ)": -93.7, "ωB97M-V in C-PCM": -105.7}, "energy_without_thermal_terms_by_ωB97M-V_kJ_per_mol": -182.0, "centre": "Si6", "centre's_charge": 1.99, "centre's_neighbours": [{"atoms": "Si6–O5", "group": "O(Si), which leaves", "length_ang": 1.639, "bond_order": 0.68, "charge": -1.03, "hydrogen_bonds_accepted": 0}, {"atoms": "Si6–F7", "group": "F", "length_ang": 1.733, "bond_order": 0.48, "charge": -0.62, "hydrogen_bonds_accepted": 1, "angle_from_the_leaving_atom": 92}, {"atoms": "Si6–F8", "group": "F", "length_ang": 1.717, "bond_order": 0.48, "charge": -0.62, "hydrogen_bonds_accepted": 1, "angle_from_the_leaving_atom": 92}, {"atoms": "Si6–F9", "group": "F", "length_ang": 1.635, "bond_order": 0.6, "charge": -0.6, "hydrogen_bonds_accepted": 0, "angle_from_the_leaving_atom": 117}, {"atoms": "Si6–O18", "group": "OH", "length_ang": 1.672, "bond_order": 0.7, "charge": -0.89, "hydrogen_bonds_accepted": 1, "angle_from_the_leaving_atom": 121}]}, {"point": "saddle 2", "what": "Between the two ends of its descents, Si6–O17 forms.", "unstable_mode_per_cm": "82i", "that_mode_mostly_changes": ["Si6–O17"], "free_energy_at_25_C_kJ_per_mol": {"ωB97M-V": -59.1, "PBE0-D3(BJ)": -47.8, "r²SCAN-D4": -52.6, "LC-ωPBE-D3(BJ)": -53.3, "ωB97M-V in C-PCM": -65.6}, "energy_without_thermal_terms_by_ωB97M-V_kJ_per_mol": -145.6, "centre": "Si6", "centre's_charge": 1.98, "centre's_neighbours": [{"atoms": "Si6–O5", "group": "O(Si), which leaves", "length_ang": 1.696, "bond_order": 0.61, "charge": -1.04, "hydrogen_bonds_accepted": 0}, {"atoms": "Si6–F7", "group": "F", "length_ang": 1.695, "bond_order": 0.54, "charge": -0.64, "hydrogen_bonds_accepted": 0, "angle_from_the_leaving_atom": 164}, {"atoms": "Si6–F8", "group": "F", "length_ang": 1.637, "bond_order": 0.58, "charge": -0.61, "hydrogen_bonds_accepted": 0, "angle_from_the_leaving_atom": 99}, {"atoms": "Si6–F9", "group": "F", "length_ang": 1.687, "bond_order": 0.53, "charge": -0.59, "hydrogen_bonds_accepted": 1, "angle_from_the_leaving_atom": 88}, {"atoms": "Si6–O10", "group": "OH", "length_ang": 1.703, "bond_order": 0.66, "charge": -0.89, "hydrogen_bonds_accepted": 1, "angle_from_the_leaving_atom": 91}, {"atoms": "Si6–O17", "group": "OH₂", "length_ang": 3.011, "bond_order": 0.05, "charge": -0.81, "hydrogen_bonds_accepted": 0, "angle_from_the_leaving_atom": 83}]}, {"point": "intermediate 2", "what": "an adduct", "molecules": "Si₂H₆O₆F₃⁻ + C₄H₁₂N⁺ + 2 H₂O", "free_energy_at_25_C_kJ_per_mol": {"ωB97M-V": -66.9, "PBE0-D3(BJ)": -53.4, "r²SCAN-D4": -61.1, "LC-ωPBE-D3(BJ)": -61.9, "ωB97M-V in C-PCM": -75.0}, "energy_without_thermal_terms_by_ωB97M-V_kJ_per_mol": -160.0, "centre": "Si6", "centre's_charge": 1.94, "centre's_neighbours": [{"atoms": "Si6–O5", "group": "O(Si), which leaves", "length_ang": 1.713, "bond_order": 0.58, "charge": -1.04, "hydrogen_bonds_accepted": 0}, {"atoms": "Si6–F7", "group": "F", "length_ang": 1.706, "bond_order": 0.51, "charge": -0.65, "hydrogen_bonds_accepted": 0, "angle_from_the_leaving_atom": 171}, {"atoms": "Si6–F8", "group": "F", "length_ang": 1.684, "bond_order": 0.53, "charge": -0.64, "hydrogen_bonds_accepted": 0, "angle_from_the_leaving_atom": 96}, {"atoms": "Si6–F9", "group": "F", "length_ang": 1.727, "bond_order": 0.48, "charge": -0.62, "hydrogen_bonds_accepted": 1, "angle_from_the_leaving_atom": 91}, {"atoms": "Si6–O10", "group": "OH₂", "length_ang": 2.019, "bond_order": 0.32, "charge": -0.7, "hydrogen_bonds_accepted": 0, "angle_from_the_leaving_atom": 87}, {"atoms": "Si6–O17", "group": "OH", "length_ang": 1.739, "bond_order": 0.58, "charge": -0.89, "hydrogen_bonds_accepted": 1, "angle_from_the_leaving_atom": 90}]}, {"point": "saddle 3", "what": "Between the two ends of its descents, H36 moves from O16 to O18, H38 moves from O17 to O16 and H39 moves from O18 to O5.", "unstable_mode_per_cm": "456i", "that_mode_mostly_changes": ["O16–H36", "O18–H36"], "free_energy_at_25_C_kJ_per_mol": {"ωB97M-V": -27.3, "PBE0-D3(BJ)": -21.7, "r²SCAN-D4": -34.1, "LC-ωPBE-D3(BJ)": -29.4, "ωB97M-V in C-PCM": -27.3}, "energy_without_thermal_terms_by_ωB97M-V_kJ_per_mol": -113.0, "centre": "Si6", "centre's_charge": 1.92, "centre's_neighbours": [{"atoms": "Si6–O5", "group": "O(Si), which leaves", "length_ang": 1.829, "bond_order": 0.46, "charge": -0.99, "hydrogen_bonds_accepted": 1}, {"atoms": "Si6–F7", "group": "F", "length_ang": 1.719, "bond_order": 0.5, "charge": -0.66, "hydrogen_bonds_accepted": 0, "angle_from_the_leaving_atom": 176}, {"atoms": "Si6–F8", "group": "F", "length_ang": 1.744, "bond_order": 0.47, "charge": -0.64, "hydrogen_bonds_accepted": 0, "angle_from_the_leaving_atom": 88}, {"atoms": "Si6–F9", "group": "F", "length_ang": 1.704, "bond_order": 0.5, "charge": -0.65, "hydrogen_bonds_accepted": 0, "angle_from_the_leaving_atom": 89}, {"atoms": "Si6–O10", "group": "OH", "length_ang": 1.773, "bond_order": 0.55, "charge": -0.91, "hydrogen_bonds_accepted": 1, "angle_from_the_leaving_atom": 89}, {"atoms": "Si6–O17", "group": "OH", "length_ang": 1.774, "bond_order": 0.53, "charge": -0.86, "hydrogen_bonds_accepted": 1, "angle_from_the_leaving_atom": 92}], "other_changing_bonds": [{"atoms": "O5–H39", "length_ang": 1.489, "bond_order": 0.2}, {"atoms": "O16–H36", "length_ang": 1.274, "bond_order": 0.36}, {"atoms": "O16–H38", "length_ang": 1.044, "bond_order": 0.62}, {"atoms": "O17–H38", "length_ang": 1.477, "bond_order": 0.22}, {"atoms": "O18–H36", "length_ang": 1.151, "bond_order": 0.48}, {"atoms": "O18–H39", "length_ang": 1.043, "bond_order": 0.63}]}, {"point": "intermediate 3", "what": "an adduct", "molecules": "Si₂H₆O₆F₃⁻ + C₄H₁₂N⁺ + 2 H₂O", "free_energy_at_25_C_kJ_per_mol": {"ωB97M-V": -43.6, "PBE0-D3(BJ)": -32.6, "r²SCAN-D4": -40.7, "LC-ωPBE-D3(BJ)": -41.2, "ωB97M-V in C-PCM": -47.3}, "energy_without_thermal_terms_by_ωB97M-V_kJ_per_mol": -134.2, "centre": "Si6", "centre's_charge": 1.94, "centre's_neighbours": [{"atoms": "Si6–O5", "group": "OH(Si), which leaves", "length_ang": 2.013, "bond_order": 0.31, "charge": -0.85, "hydrogen_bonds_accepted": 0}, {"atoms": "Si6–F7", "group": "F", "length_ang": 1.685, "bond_order": 0.53, "charge": -0.64, "hydrogen_bonds_accepted": 0, "angle_from_the_leaving_atom": 175}, {"atoms": "Si6–F8", "group": "F", "length_ang": 1.722, "bond_order": 0.49, "charge": -0.64, "hydrogen_bonds_accepted": 0, "angle_from_the_leaving_atom": 84}, {"atoms": "Si6–F9", "group": "F", "length_ang": 1.688, "bond_order": 0.52, "charge": -0.64, "hydrogen_bonds_accepted": 0, "angle_from_the_leaving_atom": 86}, {"atoms": "Si6–O10", "group": "OH", "length_ang": 1.761, "bond_order": 0.56, "charge": -0.9, "hydrogen_bonds_accepted": 1, "angle_from_the_leaving_atom": 86}, {"atoms": "Si6–O17", "group": "OH", "length_ang": 1.733, "bond_order": 0.59, "charge": -0.89, "hydrogen_bonds_accepted": 1, "angle_from_the_leaving_atom": 88}]}, {"point": "saddle 4", "what": "Between the two ends of its descents, Si6–O5 breaks.", "unstable_mode_per_cm": "25i", "that_mode_mostly_changes": ["O5–Si6"], "free_energy_at_25_C_kJ_per_mol": {"ωB97M-V": -43.0, "PBE0-D3(BJ)": -30.7, "r²SCAN-D4": -38.0, "LC-ωPBE-D3(BJ)": -37.1, "ωB97M-V in C-PCM": -47.8}, "energy_without_thermal_terms_by_ωB97M-V_kJ_per_mol": -131.8, "centre": "Si6", "centre's_charge": 1.97, "centre's_neighbours": [{"atoms": "Si6–O5", "group": "OH(Si), which leaves", "length_ang": 2.529, "bond_order": 0.12, "charge": -0.9, "hydrogen_bonds_accepted": 0}, {"atoms": "Si6–F7", "group": "F", "length_ang": 1.652, "bond_order": 0.56, "charge": -0.62, "hydrogen_bonds_accepted": 0, "angle_from_the_leaving_atom": 174}, {"atoms": "Si6–F8", "group": "F", "length_ang": 1.703, "bond_order": 0.52, "charge": -0.62, "hydrogen_bonds_accepted": 1, "angle_from_the_leaving_atom": 79}, {"atoms": "Si6–F9", "group": "F", "length_ang": 1.673, "bond_order": 0.54, "charge": -0.63, "hydrogen_bonds_accepted": 0, "angle_from_the_leaving_atom": 80}, {"atoms": "Si6–O10", "group": "OH", "length_ang": 1.73, "bond_order": 0.61, "charge": -0.91, "hydrogen_bonds_accepted": 1, "angle_from_the_leaving_atom": 84}, {"atoms": "Si6–O17", "group": "OH", "length_ang": 1.706, "bond_order": 0.63, "charge": -0.88, "hydrogen_bonds_accepted": 1, "angle_from_the_leaving_atom": 82}], "other_imaginary_modes_counted_as_real_per_cm": ["9i"]}, {"point": "the products' complex", "molecules": "SiH₂O₂F₃⁻ + SiH₄O₄ + C₄H₁₂N⁺ + 2 H₂O", "free_energy_at_25_C_kJ_per_mol": {"ωB97M-V": -90.5, "PBE0-D3(BJ)": -83.4, "r²SCAN-D4": -87.9, "LC-ωPBE-D3(BJ)": -86.2, "ωB97M-V in C-PCM": -97.0}, "energy_without_thermal_terms_by_ωB97M-V_kJ_per_mol": -171.8, "centre": "Si6", "centre's_charge": 2.0, "centre's_neighbours": [{"atoms": "Si6–O5", "group": "OH(Si), which leaves", "length_ang": 4.558, "bond_order": 0, "charge": -0.95, "hydrogen_bonds_accepted": 0}, {"atoms": "Si6–F7", "group": "F", "length_ang": 1.639, "bond_order": 0.59, "charge": -0.6, "hydrogen_bonds_accepted": 0}, {"atoms": "Si6–F8", "group": "F", "length_ang": 1.704, "bond_order": 0.48, "charge": -0.61, "hydrogen_bonds_accepted": 1}, {"atoms": "Si6–F9", "group": "F", "length_ang": 1.706, "bond_order": 0.51, "charge": -0.65, "hydrogen_bonds_accepted": 0}, {"atoms": "Si6–O10", "group": "OH", "length_ang": 1.674, "bond_order": 0.69, "charge": -0.89, "hydrogen_bonds_accepted": 1}, {"atoms": "Si6–O17", "group": "OH", "length_ang": 1.674, "bond_order": 0.68, "charge": -0.88, "hydrogen_bonds_accepted": 1}]}], "barrier": {"at_25_C_kJ_per_mol": {"ωB97M-V": 69.3, "PBE0-D3(BJ)": 67.5, "r²SCAN-D4": 58.1, "LC-ωPBE-D3(BJ)": 64.3, "ωB97M-V in C-PCM": 78.4}, "range_over_the_methods_kJ_per_mol": 20.3, "that_range_as_percent_of_ωB97M-V's_barrier": 29, "by_ωB97M-V_it_runs": "from intermediate 1 to saddle 3", "its_parts_by_ωB97M-V_kJ_per_mol": {"energy_in_a_vacuum": 174.9, "the_continuum": -105.9, "zero_point_energy": -8.1, "thermal_enthalpy": -7.7, "minus_T_times_entropy": 16.1}, "the_same_rise_by_the_structures'_B3LYP-D4_kJ_per_mol": 73.6}, "rates": [{"celsius": 25, "barrier_by_ωB97M-V_kJ_per_mol": 69.3, "log10_of_the_rate_per_second_with_1_mol_per_L_of_etchant_with_its_parts_together": {"ωB97M-V": 0.7, "PBE0-D3(BJ)": 1.0, "r²SCAN-D4": 2.6, "LC-ωPBE-D3(BJ)": 1.5, "ωB97M-V in C-PCM": -0.9}}, {"celsius": 80, "barrier_by_ωB97M-V_kJ_per_mol": 71.7, "log10_of_the_rate_per_second_with_1_mol_per_L_of_etchant_with_its_parts_together": {"ωB97M-V": 2.3, "PBE0-D3(BJ)": 2.5, "r²SCAN-D4": 3.9, "LC-ωPBE-D3(BJ)": 3.0, "ωB97M-V in C-PCM": 0.9}}], "another_path": {"mechanism": "associative: the centre takes a new group, and the bond breaks afterwards", "points": ["the reactants' complex", "saddle 1", "intermediate 1", "saddle 2", "intermediate 2", {"point": "saddle 5", "what": "Between the two ends of its descents, Si6–O5 breaks, H35 moves from O17 to O16, H36 moves from O16 to O18 and H39 moves from O18 to O5.", "unstable_mode_per_cm": "450i", "that_mode_mostly_changes": ["O16–H36", "O18–H36"], "free_energy_at_25_C_kJ_per_mol": {"ωB97M-V": -25.9, "PBE0-D3(BJ)": -19.7, "r²SCAN-D4": -32.9, "LC-ωPBE-D3(BJ)": -26.5, "ωB97M-V in C-PCM": -26.2}, "energy_without_thermal_terms_by_ωB97M-V_kJ_per_mol": -110.0, "centre": "Si6", "centre's_charge": 1.91, "centre's_neighbours": [{"atoms": "Si6–O5", "group": "O(Si), which leaves", "length_ang": 1.829, "bond_order": 0.47, "charge": -0.99, "hydrogen_bonds_accepted": 1}, {"atoms": "Si6–F7", "group": "F", "length_ang": 1.72, "bond_order": 0.5, "charge": -0.66, "hydrogen_bonds_accepted": 0, "angle_from_the_leaving_atom": 176}, {"atoms": "Si6–F8", "group": "F", "length_ang": 1.743, "bond_order": 0.47, "charge": -0.64, "hydrogen_bonds_accepted": 1, "angle_from_the_leaving_atom": 88}, {"atoms": "Si6–F9", "group": "F", "length_ang": 1.702, "bond_order": 0.5, "charge": -0.64, "hydrogen_bonds_accepted": 0, "angle_from_the_leaving_atom": 89}, {"atoms": "Si6–O10", "group": "OH", "length_ang": 1.773, "bond_order": 0.55, "charge": -0.91, "hydrogen_bonds_accepted": 1, "angle_from_the_leaving_atom": 90}, {"atoms": "Si6–O17", "group": "OH", "length_ang": 1.776, "bond_order": 0.53, "charge": -0.87, "hydrogen_bonds_accepted": 1, "angle_from_the_leaving_atom": 92}], "other_changing_bonds": [{"atoms": "O5–H39", "length_ang": 1.487, "bond_order": 0.2}, {"atoms": "O16–H35", "length_ang": 1.043, "bond_order": 0.63}, {"atoms": "O16–H36", "length_ang": 1.277, "bond_order": 0.36}, {"atoms": "O17–H35", "length_ang": 1.48, "bond_order": 0.21}, {"atoms": "O18–H36", "length_ang": 1.15, "bond_order": 0.48}, {"atoms": "O18–H39", "length_ang": 1.043, "bond_order": 0.63}], "other_imaginary_modes_counted_as_real_per_cm": ["15i"]}, "the products' complex"], "barrier_at_25_C_kJ_per_mol": {"ωB97M-V": 70.6, "PBE0-D3(BJ)": 69.5, "r²SCAN-D4": 59.3, "LC-ωPBE-D3(BJ)": 67.2, "ωB97M-V in C-PCM": 79.5}}, "net_reaction": {"about": "That bond's reaction with the neutral reagent, between separate molecules in the continuum with no explicit water, each at 1 mol/L but for water, which is pure. Against eight measured equilibria, ωB97M-V's net reactions are 28 kJ/mol (109%) too favourable for the four in which HF replaces a borate's OH, and 6 (47%) off on average for the rest.", "smiles": "O + O[Si](O)(O)O[Si](F)(F)F >> O[Si](F)(F)F + O[Si](O)(O)O", "free_energy_at_25_C_kJ_per_mol": {"ωB97M-V": -0.7, "PBE0-D3(BJ)": -0.2, "r²SCAN-D4": -0.9, "LC-ωPBE-D3(BJ)": 1.0, "CCSD(T)": 1.4, "ωB97M-V in C-PCM": 0.6}, "energy_without_thermal_terms_by_ωB97M-V_kJ_per_mol": 16.5}, "other_saddles_or_held_points": {"about": "These are the structures' own B3LYP-D4 energies, with no thermal terms, above the reactants' complex. None is on the paths above.", "list": [{"between": ["intermediate 2", "an adduct"], "is_a_saddle": true, "energy_kJ_per_mol": 41.5, "changing_bonds_ang": ["O–H 1.53", "O–H 2.64", "O–H 1.03"]}]}, "starts_in_the_search": 9039, "doubts": ["Some of these results are doubtful; see the notes after them."], "series": ["Si–OSi(OH)₃, with OH or F on the centre, in which what changes is the number of F groups on the centre", "SiF–OSi(OH)₃, with F or OSi(OH)₃ on the centre, in which what changes is the number of OSi(OH)₃ groups on the centre", "SiF₃ bound to another Si through O, in which what changes is the group that leaves", "SiF₃ bound to a glass's dopant through O, in which what changes is the group that leaves", "MF₃–OM(OH)₃, in which what changes is the element M", "MF₃–OSi(OH)₃, in which what changes is the element M", "SiF₃–OSi(OH)₃ with each etchant"], "structures_ang": {"the separate cluster": ["O -0.281 1.280 1.276", "Si -0.908 -0.029 0.536", "O -2.305 0.234 -0.246", "O -1.263 -1.268 1.523", "O 0.275 -0.456 -0.522", "Si 1.671 -0.263 -1.237", "F 1.926 1.240 -1.670", "F 1.758 -1.148 -2.545", "F 2.882 -0.685 -0.307", "H -0.795 1.749 1.951", "H -2.367 0.950 -0.896", "H -0.592 -1.604 2.136"], "the reactants' complex": ["O -0.094 0.861 1.678", "Si 1.432 0.522 1.445", "O 2.478 1.232 2.502", "O 1.829 -1.064 1.389", "O 1.916 1.098 -0.070", "Si 1.856 2.221 -1.165", "F 0.381 2.681 -1.531", "F 2.633 3.544 -0.749", "F 2.517 1.734 -2.525", "O -1.889 -0.923 2.282", "C -0.948 -2.553 -0.908", "N -0.929 -1.483 -1.958", "C -1.739 -1.925 -3.139", "C -1.514 -0.221 -1.397", "C 0.486 -1.236 -2.388", "O 0.058 -2.797 2.496", "O -0.611 3.434 1.681", "O 1.965 3.937 2.444", "H -1.214 -0.201 2.061", "H 2.383 2.215 2.562", "H 1.206 -1.715 1.803", "H -2.288 -0.654 3.122", "H -0.345 -2.215 -0.059", "H -0.525 -3.468 -1.337", "H -1.986 -2.718 -0.597", "H -1.299 -2.847 -3.538", "H -2.768 -2.104 -2.808", "H -1.713 -1.131 -3.895", "H -1.482 0.551 -2.173", "H -0.924 0.083 -0.525", "H -2.549 -0.423 -1.099", "H 1.068 -0.937 -1.510", "H 0.888 -2.163 -2.812", "H 0.487 -0.438 -3.140", "H 0.255 -2.967 3.430", "H -0.727 -2.188 2.501", "H -0.484 2.433 1.697", "H -1.250 3.628 2.383", "H 1.016 3.872 2.164", "H 2.425 4.323 1.683"], "saddle 1": ["O -1.119 2.020 -0.505", "Si -0.756 1.842 1.081", "O -1.389 3.094 1.956", "O -1.170 0.465 1.754", "O 0.901 2.022 1.117", "Si 2.299 1.670 1.800", "F 2.525 1.963 3.359", "F 3.177 0.458 1.233", "F 3.231 2.878 1.229", "O -2.679 -1.262 0.446", "C 0.893 -1.675 -0.405", "N 1.013 -1.248 -1.837", "C 1.830 -2.254 -2.590", "C -0.354 -1.156 -2.446", "C 1.680 0.093 -1.910", "O -2.669 0.414 3.972", "O -3.373 0.726 -1.281", "O 1.177 -0.120 2.713", "H -2.070 -0.644 0.952", "H -1.304 3.988 1.591", "H 1.165 -0.084 3.682", "H -2.090 -1.899 0.016", "H 1.897 -1.727 0.028", "H 0.411 -2.659 -0.378", "H 0.284 -0.941 0.131", "H 1.328 -3.226 -2.529", "H 1.908 -1.928 -3.634", "H 2.824 -2.307 -2.130", "H -0.833 -2.140 -2.378", "H -0.248 -0.854 -3.495", "H -0.932 -0.411 -1.890", "H 1.070 0.814 -1.356", "H 2.676 0.011 -1.461", "H 1.756 0.385 -2.964", "H -3.339 0.427 -2.202", "H -2.109 0.472 3.148", "H -3.201 -0.085 -0.736", "H -1.951 1.593 -0.837", "H -2.669 1.313 4.331", "H 0.212 -0.027 2.423"], "intermediate 1": ["O -1.895 -3.060 -0.634", "Si -1.405 -1.504 -0.757", "O -0.924 -1.120 -2.272", "O -2.677 -0.537 -0.425", "O -0.185 -1.225 0.276", "Si 0.893 -1.699 1.415", "F -0.222 -1.366 2.699", "F 2.094 -2.033 0.235", "F 1.873 -0.545 2.034", "O 1.760 -1.517 -2.441", "C -0.187 2.226 1.041", "N 0.329 2.656 -0.300", "C 1.431 1.735 -0.734", "C -0.785 2.607 -1.302", "C 0.856 4.056 -0.208", "O 0.067 -4.889 -0.186", "O -2.702 -0.258 2.280", "O 1.002 -3.294 1.903", "H 2.242 -0.706 -2.666", "H 0.048 -1.231 -2.441", "H -2.828 -0.400 0.545", "H 1.952 -1.670 -1.491", "H -0.990 2.909 1.340", "H 0.639 2.267 1.760", "H -0.565 1.203 0.956", "H 1.031 0.718 -0.791", "H 1.790 2.062 -1.716", "H 2.238 1.786 0.006", "H -0.392 2.925 -2.275", "H -1.581 3.284 -0.969", "H -1.159 1.579 -1.358", "H 0.038 4.715 0.107", "H 1.667 4.074 0.529", "H 1.229 4.353 -1.195", "H -1.197 -3.760 -0.546", "H 0.734 -4.942 -0.888", "H -3.349 -0.803 2.752", "H -1.830 -0.657 2.490", "H 0.515 -4.429 0.560", "H 0.443 -3.511 2.665"], "saddle 2": ["O -2.007 -1.889 -1.040", "Si -0.401 -2.188 -1.047", "O -0.090 -3.069 0.308", "O 0.043 -3.141 -2.309", "O 0.437 -0.809 -1.099", "Si 1.713 -0.014 -1.886", "F 2.651 0.897 -2.965", "F 2.839 -0.074 -0.699", "F 0.945 1.446 -1.533", "O 1.975 -1.374 -2.876", "C 1.300 -0.540 2.356", "N 0.311 0.556 2.621", "C -1.018 0.186 2.032", "C 0.165 0.750 4.100", "C 0.796 1.828 1.994", "O -2.622 0.257 -2.548", "O -0.302 0.220 -4.112", "O -1.625 2.158 -0.908", "H -2.321 -1.136 -1.604", "H -0.427 -2.733 1.151", "H 0.815 -2.729 -2.765", "H 2.605 -1.229 -3.596", "H 1.399 -0.662 1.273", "H 2.260 -0.255 2.800", "H 0.924 -1.463 2.813", "H -1.733 0.985 2.260", "H -1.344 -0.761 2.477", "H -0.899 0.082 0.950", "H -0.556 1.558 4.275", "H -0.195 -0.187 4.541", "H 1.145 1.015 4.514", "H 0.063 2.617 2.198", "H 1.767 2.084 2.434", "H 0.894 1.669 0.915", "H -3.509 0.439 -2.893", "H -2.383 1.024 -1.963", "H -0.053 -0.706 -4.249", "H -1.157 0.184 -3.630", "H -1.718 3.072 -1.215", "H -0.686 1.930 -1.072"], "intermediate 2": ["O -0.076 2.996 -0.801", "Si -0.319 2.453 0.724", "O 0.131 3.585 1.838", "O -1.953 2.269 0.774", "O 0.493 1.092 0.990", "Si 1.677 0.393 2.011", "F 3.035 -0.128 2.902", "F 0.611 -0.560 2.900", "F 1.519 1.681 3.150", "O 3.012 1.625 1.130", "C -3.112 -2.323 -1.263", "N -1.891 -1.666 -0.695", "C -0.739 -2.625 -0.738", "C -1.556 -0.451 -1.505", "C -2.152 -1.268 0.728", "O 2.146 -0.486 -1.825", "O 2.005 -0.814 0.802", "O 2.433 2.127 -1.433", "H 0.821 2.793 -1.159", "H 0.709 3.189 2.521", "H -2.356 2.106 1.639", "H 3.924 1.305 1.214", "H -3.941 -1.606 -1.226", "H -2.902 -2.612 -2.300", "H -3.345 -3.208 -0.659", "H -1.006 -3.515 -0.156", "H 0.138 -2.133 -0.305", "H -0.552 -2.896 -1.784", "H -0.660 0.012 -1.079", "H -2.402 0.244 -1.459", "H -1.371 -0.764 -2.539", "H -2.388 -2.172 1.301", "H -1.255 -0.781 1.125", "H -3.000 -0.573 0.743", "H 1.304 -0.758 -2.219", "H 2.335 1.181 -1.741", "H 2.688 -1.436 1.085", "H 2.045 -0.643 -0.841", "H 2.862 1.820 0.161", "H 3.089 2.546 -2.010"], "saddle 3": ["O -0.782 -2.980 -0.352", "Si 0.749 -2.498 -0.692", "O 1.675 -3.860 -0.618", "O 0.708 -1.833 -2.187", "O 1.278 -1.367 0.353", "Si 2.796 -0.362 0.181", "F 4.274 0.491 -0.028", "F 3.569 -1.769 -0.500", "F 3.284 -0.867 1.734", "O 2.242 0.155 -1.421", "C -0.891 2.102 -1.353", "N -1.989 1.281 -0.746", "C -2.324 0.144 -1.664", "C -1.531 0.738 0.575", "C -3.202 2.137 -0.544", "O 0.870 0.913 3.182", "O 2.027 1.039 0.952", "O 0.255 -1.365 2.667", "H -0.907 -3.683 0.302", "H 2.622 -3.642 -0.563", "H 1.271 -1.005 -2.156", "H 2.978 0.475 -1.960", "H -1.239 2.491 -2.317", "H -0.655 2.926 -0.670", "H -0.014 1.460 -1.493", "H -1.423 -0.462 -1.808", "H -2.664 0.558 -2.620", "H -3.118 -0.455 -1.202", "H -2.339 0.132 1.001", "H -0.640 0.126 0.411", "H -1.297 1.581 1.235", "H -3.520 2.526 -1.519", "H -3.993 1.521 -0.102", "H -2.937 2.961 0.129", "H 1.524 0.960 3.897", "H 0.497 -0.294 3.012", "H 1.504 1.544 0.316", "H 1.389 1.035 2.284", "H 0.661 -1.404 1.707", "H -0.708 -1.451 2.576"], "intermediate 3": ["O 0.531 -3.161 -0.177", "Si 1.532 -2.120 -0.933", "O 2.925 -2.967 -1.031", "O 0.942 -1.610 -2.358", "O 1.734 -0.735 -0.033", "Si 2.678 0.922 -0.677", "F 3.569 2.222 -1.274", "F 3.679 -0.206 -1.508", "F 3.662 0.742 0.682", "O 1.547 0.911 -2.026", "C -2.129 1.465 -0.880", "N -2.507 0.251 -0.086", "C -1.518 0.055 1.023", "C -3.878 0.434 0.493", "C -2.500 -0.950 -0.983", "O 1.146 1.674 2.889", "O 1.587 1.859 0.290", "O 1.460 -0.963 2.507", "H -0.412 -2.943 -0.126", "H 3.695 -2.429 -1.282", "H 1.072 -0.615 -2.431", "H 1.963 1.254 -2.831", "H -1.126 1.308 -1.293", "H -2.860 1.596 -1.686", "H -2.136 2.334 -0.211", "H -1.538 0.941 1.668", "H -0.525 -0.070 0.584", "H -1.802 -0.839 1.590", "H -4.136 -0.465 1.065", "H -3.864 1.314 1.147", "H -4.587 0.580 -0.330", "H -2.742 -1.836 -0.382", "H -3.249 -0.803 -1.769", "H -1.501 -1.049 -1.424", "H 1.863 2.125 3.358", "H 1.369 -0.015 2.799", "H 0.784 2.090 -0.196", "H 1.339 1.805 1.915", "H 2.268 -1.290 2.931", "H 1.661 -0.815 0.986"], "saddle 4": ["O 0.555 -3.277 -0.463", "Si 1.448 -2.024 -1.016", "O 2.901 -2.725 -1.311", "O 0.758 -1.375 -2.350", "O 1.591 -0.776 0.024", "Si 2.894 1.240 -0.769", "F 3.878 2.474 -1.258", "F 3.860 -0.022 -1.380", "F 3.625 0.979 0.713", "O 1.891 1.112 -2.172", "C -1.733 1.119 -0.687", "N -2.555 0.095 0.038", "C -1.817 -0.364 1.260", "C -3.864 0.702 0.446", "C -2.808 -1.072 -0.868", "O 0.938 1.693 2.614", "O 1.656 2.077 0.054", "O 1.625 -0.927 2.659", "H -0.389 -3.135 -0.299", "H 3.614 -2.074 -1.433", "H 0.983 -0.415 -2.424", "H 2.415 0.949 -2.971", "H -0.784 0.658 -0.978", "H -2.288 1.447 -1.573", "H -1.554 1.963 -0.011", "H -1.652 0.502 1.911", "H -0.857 -0.788 0.949", "H -2.426 -1.119 1.770", "H -4.451 -0.060 0.973", "H -3.662 1.553 1.106", "H -4.390 1.034 -0.457", "H -3.392 -1.820 -0.319", "H -3.366 -0.717 -1.743", "H -1.844 -1.487 -1.178", "H 1.475 2.293 3.152", "H 1.407 0.035 2.776", "H 0.919 2.326 -0.520", "H 1.214 1.868 1.673", "H 2.503 -1.041 3.054", "H 1.680 -0.903 1.011"], "the products' complex": ["O -0.774 1.237 -3.288", "Si 0.748 0.820 -2.868", "O 1.606 0.602 -4.255", "O 1.576 2.018 -2.132", "O 0.762 -0.531 -1.954", "Si -3.073 1.085 -0.095", "F -3.253 2.050 1.218", "F -1.392 1.061 0.179", "F -4.760 1.129 -0.348", "O -3.095 -0.576 0.110", "C 0.159 -1.564 1.715", "N 1.562 -1.075 1.922", "C 1.908 -1.156 3.378", "C 2.509 -1.930 1.135", "C 1.672 0.347 1.459", "O -1.440 -1.997 -1.572", "O -2.780 1.804 -1.577", "O 0.347 3.130 0.005", "H -1.468 1.427 -2.608", "H 1.385 -0.166 -4.802", "H 1.158 2.457 -1.346", "H -2.044 -1.511 -0.960", "H -0.076 -1.506 0.648", "H 0.099 -2.601 2.066", "H -0.521 -0.924 2.288", "H 1.821 -2.200 3.700", "H 2.935 -0.798 3.513", "H 1.207 -0.524 3.937", "H 2.421 -2.964 1.489", "H 2.239 -1.864 0.075", "H 3.528 -1.558 1.294", "H 0.971 0.957 2.039", "H 1.420 0.385 0.394", "H 2.702 0.686 1.623", "H -3.978 -0.967 0.039", "H -1.947 -2.102 -2.391", "H -3.577 2.000 -2.093", "H -0.074 -1.058 -1.833", "H -0.139 3.929 -0.250", "H -0.343 2.446 0.146"], "saddle 5": ["O -1.591 -3.378 -0.997", "Si -2.091 -1.845 -0.694", "O -1.674 -0.957 -2.019", "O -3.711 -1.931 -0.477", "O -1.420 -1.233 0.657", "Si -1.885 0.317 1.508", "F -2.326 1.827 2.205", "F -2.055 1.051 -0.064", "F -0.244 0.771 1.532", "O -3.580 -0.201 1.495", "C 0.571 1.929 -2.078", "N 1.840 1.357 -1.522", "C 2.209 2.090 -0.266", "C 1.636 -0.095 -1.207", "C 2.940 1.503 -2.529", "O 0.470 -1.617 3.778", "O -1.637 -0.417 3.106", "O 0.684 -2.360 1.489", "H -0.738 -3.507 -1.438", "H -1.660 -0.005 -1.816", "H -4.180 0.554 1.558", "H -3.937 -1.303 0.270", "H 0.736 2.991 -2.297", "H 0.319 1.386 -2.996", "H -0.223 1.806 -1.333", "H 1.399 1.953 0.459", "H 2.341 3.151 -0.510", "H 3.144 1.667 0.118", "H 2.570 -0.496 -0.797", "H 0.828 -0.178 -0.473", "H 1.369 -0.617 -2.133", "H 3.076 2.569 -2.745", "H 3.858 1.078 -2.105", "H 2.653 0.962 -3.439", "H -0.400 -1.076 3.580", "H 0.694 -2.033 2.592", "H -2.434 -0.875 3.404", "H 1.149 -0.974 4.037", "H -0.160 -1.884 1.103", "H 1.460 -1.980 1.044"]}, "notes_on_the_results": {"doubts": ["For saddle 4: the surface is so flat that the vibrations don't confirm it as a saddle."]}, "run_times": ["search by a learned potential (OrbMol-v2) plus a model of solvation (40 atoms): 1,074 s on 32 vCPUs (Intel Xeon).", "convergence of saddles, with the descents to their ends, by B3LYP-D4 in C-PCM water, in PySCF, 15 runs (40 atoms): 186 to 4,794 s each on 16 vCPUs (AMD EPYC, Intel Xeon).", "relaxation of the lowest candidates by B3LYP-D4 in C-PCM water, in PySCF, 6 runs (40 atoms): 364 to 1,378 s each on 16 vCPUs (AMD EPYC, Intel Xeon).", "vibrations by B3LYP-D4 in C-PCM water, in PySCF, 22 runs (40 atoms): 754 to 1,748 s each on 32 vCPUs (AMD EPYC, Intel Xeon).", "def2-TZVPD single points in PySCF, in four functionals in SMD water, and in ωB97M-V also in C-PCM and a vacuum, 12 runs (40 atoms): 902 to 1,564 s each on 16 vCPUs (AMD EPYC, Intel Xeon).", "search by a learned potential (OrbMol-v2) plus a model of solvation, 2 runs (12 to 28 atoms): 83 to 2,044 s each on 16 vCPUs (AMD EPYC, Intel Xeon).", "relaxation of the lowest candidates by B3LYP-D4 in C-PCM water, in PySCF, 4 runs (3 to 12 atoms): 16 to 435 s each on 4 vCPUs (AMD EPYC).", "vibrations by B3LYP-D4 in C-PCM water, in PySCF, 2 runs (12 to 28 atoms): 113 to 659 s each on 16 vCPUs (AMD EPYC).", "relaxation of the lowest candidates by B3LYP-D4 in C-PCM water, in PySCF (28 atoms): 419 s on 8 vCPUs (AMD EPYC).", "search by a learned potential (OrbMol-v2) plus a model of solvation, 3 runs (3 to 9 atoms): 10 to 208 s each on 4 vCPUs (AMD EPYC).", "vibrations by B3LYP-D4 in C-PCM water, in PySCF, 3 runs (3 to 9 atoms): 7 to 62 s each on 4 vCPUs (AMD EPYC).", "def2-TZVPD single points in PySCF, in four functionals in SMD water, and in ωB97M-V also in C-PCM and a vacuum, 5 runs (3 to 28 atoms): 18 to 758 s each on 4 vCPUs (AMD EPYC, Intel Xeon)."]}